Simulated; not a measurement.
{"step": "Ir(MeCp)(cod)* → Ir(cyclo[CCH2CH2CHCHCH2CH2CH])(MeCp)* + H*", "covered_by": "O*, 8 in the cell, or 5.0 a nm²", "abbreviations": {"MeCp": "methylcyclopentadienyl, C6H7", "cod": "1,5-cyclooctadiene, C8H12"}, "face": "Ir(111)", "about": "Part of a network of reactions for the thermal atomic layer deposition of Ir on itself. The slab was cut from the crystal at rev-vdW-DF2's lattice (a = 3.859 Å), and is 11.1 Å thick, with its lowest 67% of atoms held. In rev-vdW-DF2's tests of this slab with Cl, CO and an adatom, a finer k-mesh than the energies' moved an energy of adsorption by up to 0.02 eV (1.0%), a wider cell (where the site was the same) by 0.05 eV (2.3%), and more held layers by 0.06 eV (2.9%), where the percentages are of those energies' mean size.", "method": "Plane-wave PAW DFT in our DFT code. rev-vdW-DF2 made the structures and vibrations, from starts that learned potentials proposed, and r²SCAN+rVV10, optB88-vdW and RPBE are single points on those structures. optB88-vdW is close kin to rev-vdW-DF2, so their agreement shows little. RPBE has no dispersion, so it binds large fragments too weakly, to the slab and to each other. A star marks what is adsorbed. Energies are electronic, with no zero-point energy unless they say so. PET-MAD ran with D3 dispersion. The slab is Ir150, with its lowest 100 atoms held, in a cell of 1.61 nm² by 32.5 Å, with a dipole correction. Its k-mesh is 2×2 shifted for structures and 3×3 shifted for energies, which are extrapolated from a Gaussian smearing of 0.2 eV. Each energy had a search for lower electronic states. rev-vdW-DF2's also tested for a magnet, and the other methods have spin only where it found one. In a bond or a structure the slab's atoms are marked (s) and the layer's (l), and z is from the slab's highest atom under the layer alone. Atoms count as bonded within 1.22 times the sum of their covalent radii plus 0.1 Å, and hollows of different stacking aren't told apart. Wavenumbers are with the slab held still, so by the reduced mass the stretch of a bond to one of its atoms is too low, by up to about half where that atom is much the lighter. The layer is held still too, so the stretch of a heavy atom's bond to one of its light atoms can be several times too low. The layer's copies are spectators, and whatever the equation names is added to them. Every structure has that same count, which stay whole on the slab but are arranged anew, and its energy is taken against the layer alone, as its own search arranged it, which needn't be the lowest way. What is added can squeeze the spectators into the rest of a small cell, which can cost more than on a wide face at this coverage. Only a metal atom that is added, bare or in a complex, may bond to spectators, and not if one of its ligands is their like. Any other bond to one counts as another species, and so as another step. Whether such a layer would form, or last at a process's temperature, isn't tested here. Each reactant and product is at its lowest found, in a cell of its own with the whole layer. But Ir(MeCp)(cod)* was sought by landing the free molecule, so a lower form may lie behind a barrier. A path may pass through such a form, and the values still count from the given one.", "the_layer_alone_in_rev-vdW-DF2": {"copies_by_their_bonds": {"O to 3 Ir": 8}}, "search": "The learned potential PET-MAD began 18 scans and 40 guesses with the bonds half made, tried tops in 80 further arrangements of the spectators, and refined the lowest. DFT tried 3 of its lowest paths, and a lower one may exist. Moves between sites, of the spectators too, are taken to be faster than the step.", "known_errors": ["Against 15 barriers of small molecules on Ru, Rh, Ir and NiAl, derived from measurements (three are those of functionals that match molecular beams, one of them RPBE), the mean absolute error was 0.41 eV (46% of the mean size) in rev-vdW-DF2, 0.50 (55%) in r²SCAN+rVV10, 0.35 (39%) in optB88-vdW and 0.16 (18%) in RPBE. On average rev-vdW-DF2 put the 7 from the gas 0.56 eV (77%) too low, the 5 splittings on the surface 0.29 eV (31%) too low and the 3 recombinations 0.28 eV (22%) too high. In rev-vdW-DF2, 29 differences between them of over 0.2 eV (0.87 on average) were 58% off, and 86% had the right sign. So rev-vdW-DF2 missed our pass mark (0.2 eV and 25%, with differences under 50% off and 85% right in sign). RPBE met it. Trends between faces are barely tested. No measured case had a halogen, a precursor or a large ligand, or was on Mo or a silicide.", "In all 26 whole reactions that were checked against tabulated enthalpies (of metal halides, carbonyls and RuO₄), all four methods put the way from the gaseous precursor to the film too far uphill, by a mean 1.6 to 1.9 eV a molecule (47% to 57% of the mean size). Their spread doesn't show this error, and how it's shared among the steps is unknown.", "That check is of clean faces. Among spectators only two values were checked, water's binding among O on Ru and CO's barrier to burning among O on Rh (with 0.44 of a layer, against the measured 0.5), and the mean absolute error was 0.18 eV (20% of the mean size) in rev-vdW-DF2, 0.33 (37%) in r²SCAN+rVV10, 0.18 (21%) in optB88-vdW and 0.27 (30%) in RPBE. These are too few for a pass.", "A lower arrangement may exist. A fragment that is no step's reactant has seldom had such a start.", "Of 161 random states and tops on covered faces, a search twice as long from another seed found one lower by over 0.1 eV for 29 (18%), by 1.12 eV at most, and only a higher one for 25. It found one for 1 of the 2 that had none.", "In 14 random cases with no spin in the narrower cells, VASP's r²SCAN+rVV10 gave the saddles' heights over their two ends within 0.008 eV of this program's on average (1.0% of their mean size), and 0.04 eV at worst."], "outcome": "The top is a saddle that was converged on DFT's forces, with a negative curvature along its mode. DFT relaxations from its two sides gave the structures before and after it. Those could stop at 0.05 eV/Å, so either may be a shelf and no true minimum.", "top_above_the_reactants_eV": {"covered": {"rev-vdW-DF2": 0.93, "r²SCAN+rVV10": 0.81, "optB88-vdW": 0.99, "RPBE": 1.36, "range": "0.55 eV, 54% of their mean size (0.18 eV without RPBE)"}, "clean": {"r²SCAN+rVV10": 0.13, "optB88-vdW": 0.55, "RPBE": 1.57}}, "top_above_the_free_molecule_eV": {"covered": {"rev-vdW-DF2": -0.57, "r²SCAN+rVV10": -1.04, "optB88-vdW": -0.66, "RPBE": 1.57, "range": "2.61 eV, 272% of their mean size (0.47 eV without RPBE)", "signs": "differ, but only by RPBE's"}, "clean": {"r²SCAN+rVV10": -1.52, "optB88-vdW": -0.82, "RPBE": 2.01}}, "top_above_the_products_eV": {"covered": {"rev-vdW-DF2": 2.6, "r²SCAN+rVV10": 2.98, "optB88-vdW": 2.47, "RPBE": 1.19, "range": "1.79 eV, 77% of their mean size (0.51 eV without RPBE)"}, "clean": {"rev-vdW-DF2": 2.95, "r²SCAN+rVV10": 3.13, "optB88-vdW": 3.03, "RPBE": 2.75}}, "reaction_energy_eV": {"covered": {"rev-vdW-DF2": -1.67, "r²SCAN+rVV10": -2.17, "optB88-vdW": -1.48, "RPBE": 0.17, "range": "2.34 eV, 170% of their mean size (0.69 eV without RPBE)", "signs": "differ, but only by RPBE's"}, "clean": {"rev-vdW-DF2": -2.64, "r²SCAN+rVV10": -3.0, "optB88-vdW": -2.48, "RPBE": -1.18}}, "rise_of_the_top_from_the_clean_face_eV": {"r²SCAN+rVV10": 0.48, "optB88-vdW": 0.16, "RPBE": -0.44, "signs": "differ, but only by RPBE's"}, "rates": {"about": "By transition-state theory, at kT/h over the highest in free energy of the top and the two sides, with no tunnelling, diffusion or count of equivalent paths. Where two fragments meet, a constant is per site, and is to be multiplied by both coverages. The adsorbate's atoms vibrate harmonically on a rigid slab, with imaginary modes and those under 50 cm⁻¹ raised to that, which understates the entropy of what is loosely bound. They leave out the layer's own vibrations and the entropy of its arrangements.", "°C": [200, 300, 400], "forward": {"rev-vdW-DF2_zero_point_change_to_the_top_eV": -0.21, "rev-vdW-DF2_prefactor_over_the_top_at_300_°C_per_s": "7.1e+12", "log10_rate_constant_per_s": {"rev-vdW-DF2": [5.1, 6.5, 7.5], "r²SCAN+rVV10": [6.3, 7.5, 8.4], "optB88-vdW": [4.4, 6.0, 7.1], "RPBE": [0.5, 2.7, 4.3], "range": [5.8, 4.8, 4.1], "range_without_RPBE": [1.9, 1.5, 1.3]}}, "backward": {"rev-vdW-DF2_zero_point_change_to_the_top_eV": -0.08, "rev-vdW-DF2_prefactor_over_the_top_at_300_°C_per_s": "8.6e+14", "log10_rate_constant_per_s": {"rev-vdW-DF2": [-12.0, -7.2, -3.8], "r²SCAN+rVV10": [-16.0, -10.5, -6.7], "optB88-vdW": [-10.6, -6.0, -2.8], "RPBE": [3.1, 5.2, 6.8], "range": [19.1, 15.7, 13.5], "range_without_RPBE": [5.4, 4.5, 3.9]}}, "from_the_gas": {"about": "Of an ideal gas that is trapped at every collision, and then either leaves or takes this step, on 15 sites a nm². It assumes a free way to where the path begins, which may be a ready hole in the layer, so the real chance may be orders of magnitude lower.", "collisions_per_site_and_s_at_10_Pa": [4100.0, 3800.0, 3500.0], "log10_chance_per_collision_if_the_way_in_is_free": {"rev-vdW-DF2": [0.0, 0.0, -0.2], "r²SCAN+rVV10": [0.0, 0.0, 0.0], "optB88-vdW": [0.0, 0.0, 0.0], "RPBE": [-20.4, -17.7, -15.7], "range": [20.4, 17.7, 15.7], "range_without_RPBE": [0.0, 0.0, 0.2]}}}, "in_rev-vdW-DF2": {"apart": {"Ir(MeCp)(cod)*": "C to 1 Ir", "Ir(cyclo[CCH2CH2CHCHCH2CH2CH])(MeCp)*": "Ir to 4 Ir; C to 1 Ir (×5)", "H*": "H to 1 Ir"}, "along_the_path": {"before": {"eV_against_the_top_on_the_structures_mesh": -0.6, "parting_C25–H26_Å": 1.14, "bonded": "no bond to the slab"}, "top": {"eV_against_the_top_on_the_structures_mesh": 0.0, "parting_C25–H26_Å": 1.76, "bonded": "C to 1 Ir; H to 1 Ir"}, "after": {"eV_against_the_top_on_the_structures_mesh": -0.17, "parting_C25–H26_Å": 2.43, "bonded": "C to 1 Ir; H to 3 Ir"}}, "at_the_top": {"bonds_to_the_slab_Å": {"C25–Ir(s)": [2.19], "H26–Ir(s)": [1.66]}, "own_bonds_Å": {"Ir1–C6": 2.24, "C2–C6": 1.49, "Ir1–C7": 2.23, "C6–C7": 1.44, "Ir1–C9": 2.3, "C7–C9": 1.44, "Ir1–C11": 2.3, "C9–C11": 1.42, "Ir1–C13": 2.23, "C6–C13": 1.44, "C11–C13": 1.44, "Ir1–C15": 2.13, "Ir1–C17": 2.17, "C15–C17": 1.43, "C17–C19": 1.51, "C19–C22": 1.54, "C22–H24": 1.15, "Ir1–C25": 2.2, "C22–C25": 1.51, "Ir1–C27": 2.11, "C25–C27": 1.45, "C27–C29": 1.53, "C15–C32": 1.51, "C29–C32": 1.53}, "bader_charge_e": 0.35, "bader_charges_e": {"Ir1": 0.55, "C2": 0.05, "C6": -0.06, "C7": -0.13, "C9": -0.08, "C11": -0.08, "C13": -0.11, "C15": -0.07, "C17": -0.1, "C19": 0.06, "C22": 0.04, "C25": -0.22, "C27": -0.1, "C29": 0.06, "C32": 0.06}, "work_function_eV": {"the_layer_alone": 6.11, "with_it": 4.58}, "wavenumbers_cm-1": "750i 24 34 39 41 71 86 117 137 160 170 180 199 229 258 278 285 299 328 347 348 384 408 423 429 483 524 560 575 600 610 663 697 775 792 801 812 818 831 848 861 870 876 890 902 911 952 962 974 988 995 1001 1015 1026 1040 1054 1077 1128 1144 1159 1190 1208 1212 1213 1225 1276 1284 1290 1299 1314 1317 1335 1348 1363 1367 1378 1416 1427 1430 1436 1442 1456 1461 1724 2328 2627 2902 2937 2957 2964 2967 2974 2992 3000 3011 3013 3020 3035 3066 3124 3129 3150", "to_the_nearest_spectators_Å": ["H26–O(l) 2.55", "C29–O(l) 2.90", "H4–O(l) 3.17"], "structure_Å": "Ir1 0.00 0.00 3.94; C2 -0.28 -3.27 4.62; H3 -1.01 -4.07 4.81; H4 0.29 -3.55 3.71; H5 0.42 -3.23 5.47; C6 -0.97 -1.96 4.43; C7 -1.52 -1.45 3.20; H8 -1.49 -1.98 2.25; C9 -2.24 -0.23 3.47; H10 -2.78 0.37 2.74; C11 -2.11 0.05 4.85; H12 -2.51 0.92 5.36; C13 -1.31 -0.99 5.44; H14 -1.04 -1.05 6.49; C15 1.47 0.36 5.44; H16 1.10 0.01 6.42; C17 0.96 1.62 5.00; H18 0.22 2.11 5.65; C19 1.75 2.57 4.12; H20 2.83 2.40 4.22; H21 1.56 3.61 4.41; C22 1.30 2.38 2.66; H23 0.36 2.94 2.50; H24 2.06 2.87 1.96; C25 1.06 0.94 2.26; H26 -0.38 0.56 1.32; C27 1.76 -0.21 2.79; H28 1.68 -1.13 2.15; C29 3.08 -0.14 3.56; H30 3.72 -0.97 3.25; H31 3.63 0.77 3.28; C32 2.82 -0.20 5.07; H33 2.85 -1.25 5.40; H34 3.62 0.32 5.63; Ir(s) 0.70 0.90 0.10; O(l) -2.04 2.48 1.22; O(l) 4.77 0.14 1.23; O(l) 1.95 -4.59 1.23"}}, "notes": ["Some of the clean face's values are from a cell of another width.", "The clean face's top is no saddle.", "In RPBE the reactant lies above the free molecule at this structure, so barriers and rates from that state mean little there."], "doubts": ["The barrier to getting through the layer from the gas has no estimate here, and may be what limits this step.", "Some of these results are doubtful; see the notes after them."], "notes_on_the_results": {"doubts": ["Ir(cyclo[CCH2CH2CHCHCH2CH2CH])(MeCp)* has a ring that lies on the surface, and holds its Ir by only one carbon, so it's well on the way to splitting.", "Ir(cyclo[CCH2CH2CHCHCH2CH2CH])(MeCp)* on the clean face has a ring that lies on the slab, and holds its Ir by only one carbon, so it's well on the way to splitting."]}, "run_times": ["a search for a fragment's layers with the learned potential PET-MAD (179 atoms): 2,130 s on 16 vCPUs (AMD EPYC).", "anneals by molecular dynamics, and relaxations with a learned potential, and not DFT (158 atoms): 141 s on one shared H100.", "relaxations with a learned potential, and not DFT (158 atoms): 1 s on one shared H100.", "rev-vdW-DF2 relaxation of a slab in our DFT code, 4 runs (158 atoms): 162 to 243 s each on 16 vCPUs (AMD EPYC).", "a run of our DFT code that needed more memory, 3 runs (158 to 192 atoms): 204 to 262 s each on 16 vCPUs (AMD EPYC).", "rev-vdW-DF2 single point on a slab in our DFT code, with a search for lower electronic states, 3 runs (158 to 192 atoms): 683 to 2,354 s each on 32 vCPUs (AMD EPYC, Intel Xeon).", "a search for a fragment's poses with the learned potential PET-MAD (184 atoms): 1,918 s on 16 vCPUs (AMD EPYC).", "a search for a step's saddles with the learned potential PET-MAD, 2 runs (184 to 192 atoms): 1,335 to 1,777 s each on 16 vCPUs (AMD EPYC, Intel Xeon).", "a search for a fragment's poses among spectators with the learned potential PET-MAD (192 atoms): 1,079 s on 16 vCPUs (Intel Xeon).", "rev-vdW-DF2 search for a saddle and its ends in our DFT code, with the learned potential PET-MAD choosing the steps (192 atoms): 6,142 s on 16 vCPUs (Intel Xeon).", "r²SCAN+rVV10 single point on a slab in our DFT code, with a search for lower electronic states, 2 runs (158 to 192 atoms): 733 to 1,644 s each on 16 vCPUs (AMD EPYC, Intel Xeon).", "optB88-vdW single point on a slab in our DFT code, with a search for lower electronic states, 2 runs (158 to 192 atoms): 217 to 904 s each on 16 vCPUs (AMD EPYC, Intel Xeon).", "RPBE single point on a slab in our DFT code, with a search for lower electronic states, 2 runs (158 to 192 atoms): 166 to 408 s each on 16 vCPUs (AMD EPYC).", "rev-vdW-DF2 single point on a slab in our DFT code, with a search for lower electronic states (158 atoms): 92 s on 16 vCPUs (AMD EPYC).", "rev-vdW-DF2 force constants of an adsorbate by finite differences in our DFT code, 6 runs (192 atoms): 3,023 to 7,149 s each on 16 vCPUs (AMD EPYC, Intel Xeon)."]}